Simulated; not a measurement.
{"material": "amorphous GaTaO₄ on GaN", "family": "amorphous insulators on GaN and silicon carbide", "design": {"channel": "GaN", "host": "Ta", "guest": "Ga", "share": 0.5, "nitrogen": 0}, "what": "one periodic stack of amorphous GaTaO₄ and GaN(0001), with two interfaces", "formula": "Ga139Ta19H18N120O85", "method": "Quenched from the melt with the learned potential PET-MAD, and partly relaxed in r²SCAN with the channel's inner planes held. The barriers use this stack's line-up, HSE06 edges for the channel, and dielectric-dependent PBE0 edges for the vibrating glass. The channel is two mirrored halves, whose backs are capped with hydrogen and face each other across a gap.", "check_against_measurements": {"summary": "Barriers for holes were compared with 18 photoemission values from three groups, mostly of simple oxides on GaN. A change of insulator within one group's values was 0.63 eV off, against 1.03 eV for predicting no change, but among the metal oxides alone it was hardly better than predicting no change. Barriers for electrons failed the same check (1.6 eV off, no better than no change), and oxynitrides, the interface's own dipole and the other properties are unchecked.", "properties": {"barrier for holes": {"bar": "missed, with an error in a change of 0.63 eV, where 0.5 was allowed and predicting no change gives 1.03", "least_change_taken_as_resolved": "0.65 eV"}}, "failed": {"barrier for electrons": "an error in a change of 1.63 eV, against a bar of 0.50 and 1.60 for predicting no change"}}, "known_limit": "Against 12 measured cases on GaN and SiC, ten of this method's conduction edges were within about 0.8 eV, as often high as low. MgO's was about 3 eV too low, and that of an oxide of Al and Ti 1.5 eV too high. So a change in the barrier for electrons between insulators was no better than predicting none.", "caveats": ["By our own rule, a cell is partly crystallised if its cations' strongest Bragg peak is over half a perfect crystal's. Glassy ones have 0.15 to 0.4 of it, and some lie between.", "The hybrid's gaps of these glasses can miss those of real films by about 2 eV either way. Silica's is 9.9 eV against a measured 8.9 (Afanas'ev and Stesmans, 2000), and MgO's barriers on GaN are 2.3 eV for holes and 0.1 for electrons, against a measured 1.2 and 2.8 (Supardan and colleagues, 2019)."], "against_photoemission": "This very pair wasn't compared. In the check's Ga₂O₃ on GaN, the insulator's conduction edge over the channel's valence edge is 0.38 eV below one group's measured value, and the barrier for holes is within 0.1 eV of one group's measured value. In the check's Ta₂O₅ on GaN, the insulator's conduction edge over the channel's valence edge is 0.78 eV above one group's measured value, and the barrier for holes is 0.44 eV above one group's measured value. This design may miss by another amount.", "quench_ps": 13.8, "partly_crystallised": false, "strongest_bragg_peak_of_the_cations": 0.316, "barriers_ev": {"electrons": 1.63, "holes": 1.317}, "r2scan_gap_at_one_k_point_ev": 2.226, "largest_force_left_ev_angstrom": 0.094, "structure_from_learned_potential": {"lattice_angstrom": [[9.567, 5.524, 0.0], [-9.567, 5.524, 0.0], [0.0, 0.0, 48.788]], "sites_fractional": [["Ga", 0.9919, 0.5032, 0.5768], ["Ga", 0.1658, 0.8358, 0.5749], ["Ga", 0.9953, 0.9985, 0.5738], ["Ga", 0.1653, 0.3345, 0.5757], ["Ga", 0.3183, 0.6595, 0.5787], ["Ga", 0.3319, 0.1711, 0.5743], ["Ga", 0.4947, 0.5006, 0.5746], ["Ga", 0.6634, 0.8331, 0.5761], ["Ga", 0.4914, 0.9983, 0.5698], ["Ga", 0.6599, 0.3348, 0.5745], ["Ga", 0.8271, 0.6714, 0.5742], ["Ga", 0.8288, 0.1624, 0.5767], ["N", 0.1597, 0.6636, 0.5621], ["N", 0.3302, 0.0044, 0.5605], ["N", 0.1626, 0.1663, 0.562], ["N", 0.3293, 0.5034, 0.562], ["N", 0.4906, 0.8287, 0.5645], ["N", 0.4974, 0.3367, 0.5606], ["N", 0.6597, 0.6686, 0.5611], ["N", 0.8271, 0.9988, 0.5612], ["N", 0.6627, 0.166, 0.563], ["N", 0.8278, 0.5011, 0.5619], ["N", 0.9987, 0.8335, 0.5616], ["N", 0.9936, 0.3339, 0.5643], ["Ga", 0.166, 0.6656, 0.5225], ["Ga", 0.3317, 0.0005, 0.5209], ["Ga", 0.1662, 0.1669, 0.522], ["Ga", 0.333, 0.5009, 0.5223], ["Ga", 0.4985, 0.8303, 0.5224], ["Ga", 0.5, 0.3343, 0.5214], ["Ga", 0.6656, 0.6666, 0.5218], ["Ga", 0.8323, 0.9997, 0.5219], ["Ga", 0.6679, 0.1679, 0.5218], ["Ga", 0.8335, 0.5006, 0.5221], ["Ga", 1.0, 0.8331, 0.5218], ["Ga", 0.9994, 0.3339, 0.5231], ["N", 0.0, 0.5, 0.5087], ["N", 0.1667, 0.8333, 0.5087], ["N", 0.0, 0.0, 0.5087], ["N", 0.1667, 0.3333, 0.5087], ["N", 0.3333, 0.6667, 0.5087], ["N", 0.3333, 0.1667, 0.5087], ["N", 0.5, 0.5, 0.5087], ["N", 0.6667, 0.8333, 0.5087], ["N", 0.5, 0.0, 0.5087], ["N", 0.6667, 0.3333, 0.5087], ["N", 0.8333, 0.6667, 0.5087], ["N", 0.8333, 0.1667, 0.5087], ["Ga", 0.0, 0.5, 0.4686], ["Ga", 0.1667, 0.8333, 0.4686], ["Ga", 0.0, 0.0, 0.4686], ["Ga", 0.1667, 0.3333, 0.4686], ["Ga", 0.3333, 0.6667, 0.4686], ["Ga", 0.3333, 0.1667, 0.4686], ["Ga", 0.5, 0.5, 0.4686], ["Ga", 0.6667, 0.8333, 0.4686], ["Ga", 0.5, 0.0, 0.4686], ["Ga", 0.6667, 0.3333, 0.4686], ["Ga", 0.8333, 0.6667, 0.4686], ["Ga", 0.8333, 0.1667, 0.4686], ["N", 0.1667, 0.6667, 0.4555], ["N", 0.3333, 1.0, 0.4555], ["N", 0.1667, 0.1667, 0.4555], ["N", 0.3333, 0.5, 0.4555], ["N", 0.5, 0.8333, 0.4555], ["N", 0.5, 0.3333, 0.4555], ["N", 0.6667, 0.6667, 0.4555], ["N", 0.8333, 1.0, 0.4555], ["N", 0.6667, 0.1667, 0.4555], ["N", 0.8333, 0.5, 0.4555], ["N", 0.0, 0.8333, 0.4555], ["N", 1.0, 0.3333, 0.4555], ["Ga", 0.1667, 0.6667, 0.4154], ["Ga", 0.3333, 1.0, 0.4154], ["Ga", 0.1667, 0.1667, 0.4154], ["Ga", 0.3333, 0.5, 0.4154], ["Ga", 0.5, 0.8333, 0.4154], ["Ga", 0.5, 0.3333, 0.4154], ["Ga", 0.6667, 0.6667, 0.4154], ["Ga", 0.8333, 1.0, 0.4154], ["Ga", 0.6667, 0.1667, 0.4154], ["Ga", 0.8333, 0.5, 0.4154], ["Ga", 0.0, 0.8333, 0.4154], ["Ga", 1.0, 0.3333, 0.4154], ["N", 0.0, 0.5, 0.4023], ["N", 0.1667, 0.8333, 0.4023], ["N", 0.0, 0.0, 0.4023], ["N", 0.1667, 0.3333, 0.4023], ["N", 0.3333, 0.6667, 0.4023], ["N", 0.3333, 0.1667, 0.4023], ["N", 0.5, 0.5, 0.4023], ["N", 0.6667, 0.8333, 0.4023], ["N", 0.5, 0.0, 0.4023], ["N", 0.6667, 0.3333, 0.4023], ["N", 0.8333, 0.6667, 0.4023], ["N", 0.8333, 0.1667, 0.4023], ["Ga", 0.0, 0.5, 0.3622], ["Ga", 0.1667, 0.8333, 0.3622], ["Ga", 0.0, 0.0, 0.3622], ["Ga", 0.1667, 0.3333, 0.3622], ["Ga", 0.3333, 0.6667, 0.3622], ["Ga", 0.3333, 0.1667, 0.3622], ["Ga", 0.5, 0.5, 0.3622], ["Ga", 0.6667, 0.8333, 0.3622], ["Ga", 0.5, 0.0, 0.3622], ["Ga", 0.6667, 0.3333, 0.3622], ["Ga", 0.8333, 0.6667, 0.3622], ["Ga", 0.8333, 0.1667, 0.3622], ["N", 0.1667, 0.6667, 0.349], ["N", 0.3333, 1.0, 0.349], ["N", 0.1667, 0.1667, 0.349], ["N", 0.3333, 0.5, 0.349], ["N", 0.5, 0.8333, 0.349], ["N", 0.5, 0.3333, 0.349], ["N", 0.6667, 0.6667, 0.349], ["N", 0.8333, 1.0, 0.349], ["N", 0.6667, 0.1667, 0.349], ["N", 0.8333, 0.5, 0.349], ["N", 0.0, 0.8333, 0.349], ["N", 1.0, 0.3333, 0.349], ["H", 0.3333, 1.0, 0.3281], ["H", 0.1667, 0.1667, 0.3281], ["H", 0.3333, 0.5, 0.3281], ["H", 0.5, 0.8333, 0.3281], ["H", 0.6667, 0.6667, 0.3281], ["H", 0.6667, 0.1667, 0.3281], ["H", 0.8333, 0.5, 0.3281], ["H", 0.0, 0.8333, 0.3281], ["H", 1.0, 0.3333, 0.3281], ["Ga", 0.0028, 0.5034, 0.0071], ["Ga", 0.168, 0.8349, 0.9979], ["Ga", 0.0042, 0.0075, 0.9983], ["Ga", 0.1728, 0.3387, 0.9997], ["Ga", 0.341, 0.674, 0.9996], ["Ga", 0.3349, 0.1708, 0.9999], ["Ga", 0.5011, 0.5066, 0.9987], ["Ga", 0.6737, 0.8369, 0.9999], ["Ga", 0.5086, 0.0058, 0.0005], ["Ga", 0.6673, 0.3364, 0.9992], ["Ga", 0.8334, 0.672, 0.9979], ["Ga", 0.8387, 0.1731, 0.0035], ["N", 0.1712, 0.6707, 0.0132], ["N", 0.3369, 0.0015, 0.0116], ["N", 0.1681, 0.1702, 0.0136], ["N", 0.3365, 0.5063, 0.0132], ["N", 0.5069, 0.8385, 0.0132], ["N", 0.5029, 0.3396, 0.0121], ["N", 0.6676, 0.6693, 0.0134], ["N", 0.8372, 0.0042, 0.0132], ["N", 0.6705, 0.1735, 0.0145], ["N", 0.8348, 0.5035, 0.0125], ["N", 0.0034, 0.8385, 0.0115], ["N", 0.0075, 0.3391, 0.0146], ["Ga", 0.1696, 0.6693, 0.0537], ["Ga", 0.3337, 0.0002, 0.0524], ["Ga", 0.1664, 0.1667, 0.053], ["Ga", 0.3342, 0.5009, 0.0529], ["Ga", 0.5015, 0.834, 0.0531], ["Ga", 0.5001, 0.3346, 0.0525], ["Ga", 0.6663, 0.6667, 0.0529], ["Ga", 0.8339, 0.9993, 0.0533], ["Ga", 0.6664, 0.1674, 0.0538], ["Ga", 0.8314, 0.5005, 0.0534], ["Ga", 0.0004, 0.8342, 0.052], ["Ga", 0.0019, 0.3331, 0.0546], ["N", 0.0, 0.5, 0.0664], ["N", 0.1667, 0.8333, 0.0664], ["N", 0.0, 0.0, 0.0664], ["N", 0.1667, 0.3333, 0.0664], ["N", 0.3333, 0.6667, 0.0664], ["N", 0.3333, 0.1667, 0.0664], ["N", 0.5, 0.5, 0.0664], ["N", 0.6667, 0.8333, 0.0664], ["N", 0.5, 0.0, 0.0664], ["N", 0.6667, 0.3333, 0.0664], ["N", 0.8333, 0.6667, 0.0664], ["N", 0.8333, 0.1667, 0.0664], ["Ga", 0.0, 0.5, 0.1065], ["Ga", 0.1667, 0.8333, 0.1065], ["Ga", 0.0, 0.0, 0.1065], ["Ga", 0.1667, 0.3333, 0.1065], ["Ga", 0.3333, 0.6667, 0.1065], ["Ga", 0.3333, 0.1667, 0.1065], ["Ga", 0.5, 0.5, 0.1065], ["Ga", 0.6667, 0.8333, 0.1065], ["Ga", 0.5, 0.0, 0.1065], ["Ga", 0.6667, 0.3333, 0.1065], ["Ga", 0.8333, 0.6667, 0.1065], ["Ga", 0.8333, 0.1667, 0.1065], ["N", 0.1667, 0.6667, 0.1196], ["N", 0.3333, 1.0, 0.1196], ["N", 0.1667, 0.1667, 0.1196], ["N", 0.3333, 0.5, 0.1196], ["N", 0.5, 0.8333, 0.1196], ["N", 0.5, 0.3333, 0.1196], ["N", 0.6667, 0.6667, 0.1196], ["N", 0.8333, 1.0, 0.1196], ["N", 0.6667, 0.1667, 0.1196], ["N", 0.8333, 0.5, 0.1196], ["N", 0.0, 0.8333, 0.1196], ["N", 1.0, 0.3333, 0.1196], ["Ga", 0.1667, 0.6667, 0.1597], ["Ga", 0.3333, 1.0, 0.1597], ["Ga", 0.1667, 0.1667, 0.1597], ["Ga", 0.3333, 0.5, 0.1597], ["Ga", 0.5, 0.8333, 0.1597], ["Ga", 0.5, 0.3333, 0.1597], ["Ga", 0.6667, 0.6667, 0.1597], ["Ga", 0.8333, 1.0, 0.1597], ["Ga", 0.6667, 0.1667, 0.1597], ["Ga", 0.8333, 0.5, 0.1597], ["Ga", 0.0, 0.8333, 0.1597], ["Ga", 1.0, 0.3333, 0.1597], ["N", 0.0, 0.5, 0.1728], ["N", 0.1667, 0.8333, 0.1728], ["N", 0.0, 0.0, 0.1728], ["N", 0.1667, 0.3333, 0.1728], ["N", 0.3333, 0.6667, 0.1728], ["N", 0.3333, 0.1667, 0.1728], ["N", 0.5, 0.5, 0.1728], ["N", 0.6667, 0.8333, 0.1728], ["N", 0.5, 0.0, 0.1728], ["N", 0.6667, 0.3333, 0.1728], ["N", 0.8333, 0.6667, 0.1728], ["N", 0.8333, 0.1667, 0.1728], ["Ga", 0.0, 0.5, 0.2129], ["Ga", 0.1667, 0.8333, 0.2129], ["Ga", 0.0, 0.0, 0.2129], ["Ga", 0.1667, 0.3333, 0.2129], ["Ga", 0.3333, 0.6667, 0.2129], ["Ga", 0.3333, 0.1667, 0.2129], ["Ga", 0.5, 0.5, 0.2129], ["Ga", 0.6667, 0.8333, 0.2129], ["Ga", 0.5, 0.0, 0.2129], ["Ga", 0.6667, 0.3333, 0.2129], ["Ga", 0.8333, 0.6667, 0.2129], ["Ga", 0.8333, 0.1667, 0.2129], ["N", 0.1667, 0.6667, 0.2261], ["N", 0.3333, 1.0, 0.2261], ["N", 0.1667, 0.1667, 0.2261], ["N", 0.3333, 0.5, 0.2261], ["N", 0.5, 0.8333, 0.2261], ["N", 0.5, 0.3333, 0.2261], ["N", 0.6667, 0.6667, 0.2261], ["N", 0.8333, 1.0, 0.2261], ["N", 0.6667, 0.1667, 0.2261], ["N", 0.8333, 0.5, 0.2261], ["N", 0.0, 0.8333, 0.2261], ["N", 1.0, 0.3333, 0.2261], ["H", 0.3333, 1.0, 0.247], ["H", 0.1667, 0.1667, 0.247], ["H", 0.3333, 0.5, 0.247], ["H", 0.5, 0.8333, 0.247], ["H", 0.6667, 0.6667, 0.247], ["H", 0.6667, 0.1667, 0.247], ["H", 0.8333, 0.5, 0.247], ["H", 0.0, 0.8333, 0.247], ["H", 1.0, 0.3333, 0.247], ["Ga", 0.6634, 0.6549, 0.943], ["Ga", 0.0659, 0.1555, 0.7775], ["O", 0.0142, 0.5134, 0.7909], ["O", 0.4807, 0.7882, 0.8079], ["O", 0.8368, 0.1401, 0.8614], ["O", 0.012, 0.1109, 0.6558], ["O", 0.9569, 0.6941, 0.8141], ["O", 0.7028, 0.4378, 0.8076], ["O", 0.0671, 0.4096, 0.8767], ["O", 0.0961, 0.0986, 0.8654], ["Ta", 0.662, 0.0872, 0.8451], ["Ta", 0.7198, 0.1884, 0.9447], ["O", 0.1323, 0.1436, 0.8097], ["O", 0.6634, 0.3028, 0.962], ["O", 0.8271, 0.6894, 0.7661], ["O", 0.6304, 0.2302, 0.8487], ["O", 0.1807, 0.6739, 0.8438], ["O", 0.3626, 0.7023, 0.9621], ["O", 0.1377, 0.4043, 0.6665], ["Ta", 0.2422, 0.7443, 0.9325], ["O", 0.8727, 0.2497, 0.7079], ["Ga", 0.1572, 0.8299, 0.6916], ["O", 0.0059, 0.0447, 0.961], ["O", 0.6589, 0.0663, 0.8067], ["O", 0.0578, 0.4329, 0.7396], ["O", 0.8143, 0.9223, 0.718], ["Ta", 0.8553, 0.5546, 0.7887], ["O", 0.1036, 0.7171, 0.6629], ["O", 0.7942, 0.9362, 0.7851], ["Ta", 0.5968, 0.9101, 0.7816], ["Ga", 0.0394, 0.9549, 0.8901], ["O", 0.8125, 0.121, 0.6138], ["O", 0.7982, 0.6678, 0.6112], ["O", 0.7879, 0.0756, 0.6721], ["O", 0.6945, 0.8404, 0.961], ["O", 0.6754, 0.7681, 0.8638], ["Ga", 0.1535, 0.6934, 0.6292], ["O", 0.1387, 0.7095, 0.9001], ["O", 0.0959, 0.1863, 0.7083], ["Ta", 0.9374, 0.2482, 0.8922], ["O", 0.5439, 0.8577, 0.7048], ["O", 0.0199, 0.0038, 0.754], ["O", 0.9624, 0.9792, 0.6106], ["O", 0.1969, 0.3491, 0.612], ["Ta", 0.872, 0.2888, 0.7474], ["O", 0.3679, 0.6362, 0.8655], ["O", 0.1615, 0.7927, 0.9614], ["Ga", 0.3321, 0.4999, 0.9401], ["O", 0.6904, 0.592, 0.9102], ["O", 0.4088, 0.31, 0.8148], ["O", 0.5721, 0.1204, 0.7066], ["Ta", 0.6854, 0.0444, 0.7066], ["O", 0.4635, 0.9026, 0.7564], ["O", 0.6666, 0.5045, 0.652], ["O", 0.6039, 0.7721, 0.7548], ["O", 0.539, 0.7243, 0.9177], ["Ta", 0.8387, 0.9905, 0.6339], ["Ga", 0.1927, 0.5987, 0.8805], ["Ga", 0.094, 0.025, 0.7182], ["O", 0.7208, 0.0256, 0.9243], ["O", 0.2346, 0.5687, 0.9202], ["Ga", 0.4384, 0.1695, 0.6982], ["O", 0.1896, 0.3512, 0.9626], ["O", 0.685, 0.5206, 0.8568], ["O", 0.869, 0.8748, 0.9075], ["Ga", 0.3323, 0.6612, 0.8292], ["O", 0.6641, 0.3505, 0.6123], ["O", 0.6916, 0.6394, 0.715], ["Ta", 0.5115, 0.5077, 0.727], ["O", 0.7998, 0.4, 0.7572], ["O", 0.3115, 0.3499, 0.9185], ["O", 0.4903, 0.4979, 0.6125], ["O", 0.5424, 0.9326, 0.8652], ["O", 0.3764, 0.1948, 0.6103], ["O", 0.1745, 0.0387, 0.9157], ["Ta", 0.1447, 0.4719, 0.7754], ["Ga", 0.8574, 0.9787, 0.9359], ["O", 0.8644, 0.2185, 0.9664], ["Ta", 0.1959, 0.1875, 0.9375], ["Ga", 0.5626, 0.3545, 0.8396], ["Ta", 0.7655, 0.6788, 0.8777], ["O", 0.6712, 0.8305, 0.6142], ["O", 0.4939, 0.5376, 0.9611], ["Ga", 0.8049, 0.5211, 0.6271], ["O", 0.4599, 0.3309, 0.714], ["O", 0.9607, 0.2499, 0.7777], ["Ga", 0.0891, 0.7764, 0.8408], ["O", 0.4851, 0.1959, 0.6623], ["O", 0.806, 0.6576, 0.9621], ["O", 0.2853, 0.6396, 0.7619], ["O", 0.5078, 0.4921, 0.7645], ["O", 0.5677, 0.0189, 0.964], ["O", 0.2548, 0.0248, 0.7045], ["O", 0.9765, 0.5413, 0.615], ["Ta", 0.0063, 0.2292, 0.6816], ["O", 0.2208, 0.9614, 0.8367], ["O", 0.7758, 0.8129, 0.6584], ["Ta", 0.4912, 0.3204, 0.6368], ["Ga", 0.5321, 0.7723, 0.8817], ["Ta", 0.3892, 0.7478, 0.7299], ["Ga", 0.8124, 0.7898, 0.693], ["Ta", 0.2999, 0.4727, 0.6408], ["O", 0.4012, 0.2407, 0.8612], ["Ta", 0.8033, 0.8394, 0.7546], ["O", 0.2769, 0.5007, 0.8079], ["O", 0.7297, 0.0837, 0.7464], ["O", 0.2166, 0.334, 0.767], ["Ta", 0.2392, 0.1381, 0.8402], ["O", 0.0097, 0.1712, 0.9165], ["O", 0.9972, 0.8427, 0.7033], ["Ga", 0.5478, 0.8625, 0.9413], ["O", 0.4113, 0.8854, 0.9209], ["O", 0.4682, 0.6266, 0.653], ["O", 0.3559, 0.3481, 0.6559], ["O", 0.8197, 0.2942, 0.9118], ["Ga", 0.6358, 0.6581, 0.635], ["O", 0.2213, 0.852, 0.6097], ["O", 0.9732, 0.7854, 0.8692], ["O", 0.3921, 0.5766, 0.7181], ["Ga", 0.3698, 0.4063, 0.7908], ["O", 0.2694, 0.6204, 0.6166], ["O", 0.2521, 0.7659, 0.7135], ["O", 0.3118, 0.1723, 0.9633]]}, "structure_after_r2scan": {"lattice_angstrom": [[9.567, 5.524, 0.0], [-9.567, 5.524, 0.0], [0.0, 0.0, 48.788]], "sites_fractional": [["Ga", 0.9922, 0.4997, 0.5765], ["Ga", 0.1661, 0.8319, 0.5752], ["Ga", 0.9961, 0.9953, 0.5738], ["Ga", 0.1658, 0.3313, 0.5759], ["Ga", 0.3193, 0.6557, 0.5784], ["Ga", 0.3325, 0.1675, 0.5744], ["Ga", 0.4954, 0.4967, 0.5747], ["Ga", 0.6636, 0.8296, 0.5761], ["Ga", 0.4918, 0.9958, 0.5704], ["Ga", 0.6602, 0.3311, 0.5743], ["Ga", 0.8273, 0.6677, 0.5741], ["Ga", 0.8294, 0.1583, 0.577], ["N", 0.1605, 0.6603, 0.5621], ["N", 0.33, 0.0005, 0.5607], ["N", 0.1634, 0.1636, 0.5621], ["N", 0.33, 0.4997, 0.562], ["N", 0.4914, 0.8264, 0.5644], ["N", 0.4977, 0.3333, 0.5606], ["N", 0.66, 0.6654, 0.5612], ["N", 0.8276, 0.9954, 0.5613], ["N", 0.6637, 0.1627, 0.5631], ["N", 0.8281, 0.498, 0.5618], ["N", 0.9989, 0.83, 0.5617], ["N", 0.9941, 0.3305, 0.5644], ["Ga", 0.166, 0.6653, 0.5225], ["Ga", 0.3317, 0.0002, 0.521], ["Ga", 0.1664, 0.1667, 0.5221], ["Ga", 0.3331, 0.5004, 0.5224], ["Ga", 0.4986, 0.8302, 0.5225], ["Ga", 0.4999, 0.334, 0.5214], ["Ga", 0.6657, 0.6663, 0.5218], ["Ga", 0.8325, 0.9994, 0.5219], ["Ga", 0.6678, 0.1674, 0.5219], ["Ga", 0.8335, 0.5003, 0.522], ["Ga", 0.0001, 0.8327, 0.5219], ["Ga", 0.9995, 0.3335, 0.5232], ["N", 0.0, 0.5, 0.5087], ["N", 0.1667, 0.8333, 0.5087], ["N", 0.0, 0.0, 0.5087], ["N", 0.1667, 0.3333, 0.5087], ["N", 0.3333, 0.6667, 0.5087], ["N", 0.3333, 0.1667, 0.5087], ["N", 0.5, 0.5, 0.5087], ["N", 0.6667, 0.8333, 0.5087], ["N", 0.5, 0.0, 0.5087], ["N", 0.6667, 0.3333, 0.5087], ["N", 0.8333, 0.6667, 0.5087], ["N", 0.8333, 0.1667, 0.5087], ["Ga", 0.0, 0.5, 0.4686], ["Ga", 0.1667, 0.8333, 0.4686], ["Ga", 0.0, 0.0, 0.4686], ["Ga", 0.1667, 0.3333, 0.4686], ["Ga", 0.3333, 0.6667, 0.4686], ["Ga", 0.3333, 0.1667, 0.4686], ["Ga", 0.5, 0.5, 0.4686], ["Ga", 0.6667, 0.8333, 0.4686], ["Ga", 0.5, 0.0, 0.4686], ["Ga", 0.6667, 0.3333, 0.4686], ["Ga", 0.8333, 0.6667, 0.4686], ["Ga", 0.8333, 0.1667, 0.4686], ["N", 0.1667, 0.6667, 0.4555], ["N", 0.3333, 1.0, 0.4555], ["N", 0.1667, 0.1667, 0.4555], ["N", 0.3333, 0.5, 0.4555], ["N", 0.5, 0.8333, 0.4555], ["N", 0.5, 0.3333, 0.4555], ["N", 0.6667, 0.6667, 0.4555], ["N", 0.8333, 1.0, 0.4555], ["N", 0.6667, 0.1667, 0.4555], ["N", 0.8333, 0.5, 0.4555], ["N", 0.0, 0.8333, 0.4555], ["N", 1.0, 0.3333, 0.4555], ["Ga", 0.1667, 0.6667, 0.4154], ["Ga", 0.3333, 1.0, 0.4154], ["Ga", 0.1667, 0.1667, 0.4154], ["Ga", 0.3333, 0.5, 0.4154], ["Ga", 0.5, 0.8333, 0.4154], ["Ga", 0.5, 0.3333, 0.4154], ["Ga", 0.6667, 0.6667, 0.4154], ["Ga", 0.8333, 1.0, 0.4154], ["Ga", 0.6667, 0.1667, 0.4154], ["Ga", 0.8333, 0.5, 0.4154], ["Ga", 0.0, 0.8333, 0.4154], ["Ga", 1.0, 0.3333, 0.4154], ["N", 0.0, 0.5, 0.4023], ["N", 0.1667, 0.8333, 0.4023], ["N", 0.0, 0.0, 0.4023], ["N", 0.1667, 0.3333, 0.4023], ["N", 0.3333, 0.6667, 0.4023], ["N", 0.3333, 0.1667, 0.4023], ["N", 0.5, 0.5, 0.4023], ["N", 0.6667, 0.8333, 0.4023], ["N", 0.5, 0.0, 0.4023], ["N", 0.6667, 0.3333, 0.4023], ["N", 0.8333, 0.6667, 0.4023], ["N", 0.8333, 0.1667, 0.4023], ["Ga", 0.0, 0.5, 0.3622], ["Ga", 0.1667, 0.8333, 0.3622], ["Ga", 0.0, 0.0, 0.3622], ["Ga", 0.1667, 0.3333, 0.3622], ["Ga", 0.3333, 0.6667, 0.3622], ["Ga", 0.3333, 0.1667, 0.3622], ["Ga", 0.5, 0.5, 0.3622], ["Ga", 0.6667, 0.8333, 0.3622], ["Ga", 0.5, 0.0, 0.3622], ["Ga", 0.6667, 0.3333, 0.3622], ["Ga", 0.8333, 0.6667, 0.3622], ["Ga", 0.8333, 0.1667, 0.3622], ["N", 0.1667, 0.6667, 0.349], ["N", 0.3333, 1.0, 0.349], ["N", 0.1667, 0.1667, 0.349], ["N", 0.3333, 0.5, 0.349], ["N", 0.5, 0.8333, 0.349], ["N", 0.5, 0.3333, 0.349], ["N", 0.6667, 0.6667, 0.349], ["N", 0.8333, 1.0, 0.349], ["N", 0.6667, 0.1667, 0.349], ["N", 0.8333, 0.5, 0.349], ["N", 0.0, 0.8333, 0.349], ["N", 1.0, 0.3333, 0.349], ["H", 0.3333, 1.0, 0.3281], ["H", 0.1667, 0.1667, 0.3281], ["H", 0.3333, 0.5, 0.3281], ["H", 0.5, 0.8333, 0.3281], ["H", 0.6667, 0.6667, 0.3281], ["H", 0.6667, 0.1667, 0.3281], ["H", 0.8333, 0.5, 0.3281], ["H", 0.0, 0.8333, 0.3281], ["H", 1.0, 0.3333, 0.3281], ["Ga", 0.0038, 0.5024, 0.0067], ["Ga", 0.169, 0.8322, 0.9973], ["Ga", 0.0048, 0.0045, 0.9989], ["Ga", 0.1734, 0.3349, 0.9997], ["Ga", 0.3428, 0.6734, 0.9997], ["Ga", 0.335, 0.167, 0.0003], ["Ga", 0.5024, 0.505, 0.9985], ["Ga", 0.6745, 0.8357, 0.0], ["Ga", 0.5096, 0.0033, 0.0001], ["Ga", 0.6679, 0.3343, 0.9993], ["Ga", 0.8333, 0.6701, 0.9975], ["Ga", 0.8395, 0.1717, 0.0033], ["N", 0.1726, 0.6692, 0.0132], ["N", 0.3378, 0.9983, 0.0117], ["N", 0.1691, 0.1677, 0.0139], ["N", 0.3371, 0.5043, 0.0129], ["N", 0.5087, 0.8376, 0.0135], ["N", 0.503, 0.3373, 0.012], ["N", 0.6681, 0.6677, 0.0134], ["N", 0.8385, 0.0033, 0.0133], ["N", 0.6712, 0.1714, 0.0144], ["N", 0.8354, 0.5023, 0.0124], ["N", 0.0043, 0.8355, 0.0114], ["N", 0.0087, 0.3379, 0.0143], ["Ga", 0.1696, 0.6692, 0.0536], ["Ga", 0.3338, 0.9994, 0.0523], ["Ga", 0.1665, 0.1664, 0.0532], ["Ga", 0.3342, 0.5007, 0.0527], ["Ga", 0.5017, 0.8342, 0.0531], ["Ga", 0.5001, 0.3344, 0.0525], ["Ga", 0.6663, 0.6665, 0.0528], ["Ga", 0.8339, 0.9993, 0.0533], ["Ga", 0.6663, 0.167, 0.0537], ["Ga", 0.8315, 0.5005, 0.0533], ["Ga", 0.0006, 0.8337, 0.0519], ["Ga", 0.0019, 0.333, 0.0543], ["N", 0.0, 0.5, 0.0664], ["N", 0.1667, 0.8333, 0.0664], ["N", 0.0, 0.0, 0.0664], ["N", 0.1667, 0.3333, 0.0664], ["N", 0.3333, 0.6667, 0.0664], ["N", 0.3333, 0.1667, 0.0664], ["N", 0.5, 0.5, 0.0664], ["N", 0.6667, 0.8333, 0.0664], ["N", 0.5, 0.0, 0.0664], ["N", 0.6667, 0.3333, 0.0664], ["N", 0.8333, 0.6667, 0.0664], ["N", 0.8333, 0.1667, 0.0664], ["Ga", 0.0, 0.5, 0.1065], ["Ga", 0.1667, 0.8333, 0.1065], ["Ga", 0.0, 0.0, 0.1065], ["Ga", 0.1667, 0.3333, 0.1065], ["Ga", 0.3333, 0.6667, 0.1065], ["Ga", 0.3333, 0.1667, 0.1065], ["Ga", 0.5, 0.5, 0.1065], ["Ga", 0.6667, 0.8333, 0.1065], ["Ga", 0.5, 0.0, 0.1065], ["Ga", 0.6667, 0.3333, 0.1065], ["Ga", 0.8333, 0.6667, 0.1065], ["Ga", 0.8333, 0.1667, 0.1065], ["N", 0.1667, 0.6667, 0.1196], ["N", 0.3333, 1.0, 0.1196], ["N", 0.1667, 0.1667, 0.1196], ["N", 0.3333, 0.5, 0.1196], ["N", 0.5, 0.8333, 0.1196], ["N", 0.5, 0.3333, 0.1196], ["N", 0.6667, 0.6667, 0.1196], ["N", 0.8333, 1.0, 0.1196], ["N", 0.6667, 0.1667, 0.1196], ["N", 0.8333, 0.5, 0.1196], ["N", 0.0, 0.8333, 0.1196], ["N", 1.0, 0.3333, 0.1196], ["Ga", 0.1667, 0.6667, 0.1597], ["Ga", 0.3333, 1.0, 0.1597], ["Ga", 0.1667, 0.1667, 0.1597], ["Ga", 0.3333, 0.5, 0.1597], ["Ga", 0.5, 0.8333, 0.1597], ["Ga", 0.5, 0.3333, 0.1597], ["Ga", 0.6667, 0.6667, 0.1597], ["Ga", 0.8333, 1.0, 0.1597], ["Ga", 0.6667, 0.1667, 0.1597], ["Ga", 0.8333, 0.5, 0.1597], ["Ga", 0.0, 0.8333, 0.1597], ["Ga", 1.0, 0.3333, 0.1597], ["N", 0.0, 0.5, 0.1728], ["N", 0.1667, 0.8333, 0.1728], ["N", 0.0, 0.0, 0.1728], ["N", 0.1667, 0.3333, 0.1728], ["N", 0.3333, 0.6667, 0.1728], ["N", 0.3333, 0.1667, 0.1728], ["N", 0.5, 0.5, 0.1728], ["N", 0.6667, 0.8333, 0.1728], ["N", 0.5, 0.0, 0.1728], ["N", 0.6667, 0.3333, 0.1728], ["N", 0.8333, 0.6667, 0.1728], ["N", 0.8333, 0.1667, 0.1728], ["Ga", 0.0, 0.5, 0.2129], ["Ga", 0.1667, 0.8333, 0.2129], ["Ga", 0.0, 0.0, 0.2129], ["Ga", 0.1667, 0.3333, 0.2129], ["Ga", 0.3333, 0.6667, 0.2129], ["Ga", 0.3333, 0.1667, 0.2129], ["Ga", 0.5, 0.5, 0.2129], ["Ga", 0.6667, 0.8333, 0.2129], ["Ga", 0.5, 0.0, 0.2129], ["Ga", 0.6667, 0.3333, 0.2129], ["Ga", 0.8333, 0.6667, 0.2129], ["Ga", 0.8333, 0.1667, 0.2129], ["N", 0.1667, 0.6667, 0.2261], ["N", 0.3333, 1.0, 0.2261], ["N", 0.1667, 0.1667, 0.2261], ["N", 0.3333, 0.5, 0.2261], ["N", 0.5, 0.8333, 0.2261], ["N", 0.5, 0.3333, 0.2261], ["N", 0.6667, 0.6667, 0.2261], ["N", 0.8333, 1.0, 0.2261], ["N", 0.6667, 0.1667, 0.2261], ["N", 0.8333, 0.5, 0.2261], ["N", 0.0, 0.8333, 0.2261], ["N", 1.0, 0.3333, 0.2261], ["H", 0.3333, 1.0, 0.247], ["H", 0.1667, 0.1667, 0.247], ["H", 0.3333, 0.5, 0.247], ["H", 0.5, 0.8333, 0.247], ["H", 0.6667, 0.6667, 0.247], ["H", 0.6667, 0.1667, 0.247], ["H", 0.8333, 0.5, 0.247], ["H", 0.0, 0.8333, 0.247], ["H", 1.0, 0.3333, 0.247], ["Ga", 0.6631, 0.6473, 0.9411], ["Ga", 0.059, 0.1141, 0.7783], ["O", 0.0184, 0.4801, 0.7912], ["O", 0.4844, 0.7436, 0.8089], ["O", 0.8406, 0.1164, 0.8618], ["O", 0.0155, 0.0961, 0.6556], ["O", 0.9563, 0.6521, 0.8165], ["O", 0.7009, 0.4042, 0.8079], ["O", 0.0673, 0.3836, 0.8793], ["O", 0.0957, 0.0575, 0.8652], ["Ta", 0.6655, 0.0505, 0.8446], ["Ta", 0.7187, 0.1846, 0.9446], ["O", 0.1303, 0.0982, 0.8096], ["O", 0.6665, 0.3009, 0.9622], ["O", 0.836, 0.6566, 0.7666], ["O", 0.6262, 0.1881, 0.8475], ["O", 0.1846, 0.6376, 0.8452], ["O", 0.3715, 0.7088, 0.9627], ["O", 0.1401, 0.3885, 0.6674], ["Ta", 0.2501, 0.7359, 0.9331], ["O", 0.8733, 0.2199, 0.7088], ["Ga", 0.1636, 0.8069, 0.6929], ["O", 0.0057, 0.0319, 0.9615], ["O", 0.6656, 0.0245, 0.8065], ["O", 0.0609, 0.3956, 0.7404], ["O", 0.8151, 0.8977, 0.7172], ["Ta", 0.8569, 0.5198, 0.7897], ["O", 0.1154, 0.6979, 0.6639], ["O", 0.7979, 0.898, 0.7833], ["Ta", 0.5983, 0.8651, 0.7823], ["Ga", 0.0322, 0.9202, 0.8912], ["O", 0.8148, 0.1112, 0.6138], ["O", 0.7959, 0.6569, 0.611], ["O", 0.7905, 0.0549, 0.6719], ["O", 0.6957, 0.8392, 0.9616], ["O", 0.6742, 0.7219, 0.8628], ["Ga", 0.156, 0.6829, 0.6291], ["O", 0.1458, 0.6878, 0.9004], ["O", 0.1018, 0.1635, 0.708], ["Ta", 0.9296, 0.2237, 0.8934], ["O", 0.5423, 0.8293, 0.7052], ["O", 0.0211, 0.9703, 0.7531], ["O", 0.9635, 0.9694, 0.6105], ["O", 0.1945, 0.3395, 0.6123], ["Ta", 0.873, 0.2552, 0.7486], ["O", 0.3716, 0.6003, 0.867], ["O", 0.1631, 0.7841, 0.9611], ["Ga", 0.3294, 0.4715, 0.94], ["O", 0.6849, 0.5612, 0.9107], ["O", 0.407, 0.2668, 0.8148], ["O", 0.5738, 0.0929, 0.7057], ["Ta", 0.6869, 0.016, 0.7065], ["O", 0.4654, 0.8645, 0.7579], ["O", 0.6665, 0.4936, 0.6521], ["O", 0.6059, 0.7327, 0.7544], ["O", 0.5551, 0.7183, 0.9183], ["Ta", 0.8395, 0.9797, 0.6339], ["Ga", 0.1995, 0.5717, 0.8824], ["Ga", 0.1005, 0.0035, 0.7178], ["O", 0.7283, 0.0228, 0.9239], ["O", 0.2466, 0.557, 0.9216], ["Ga", 0.4457, 0.1493, 0.6983], ["O", 0.1886, 0.3333, 0.9627], ["O", 0.6871, 0.4737, 0.8582], ["O", 0.8634, 0.8512, 0.9089], ["Ga", 0.3332, 0.6199, 0.8305], ["O", 0.6653, 0.3422, 0.6121], ["O", 0.7071, 0.6254, 0.7173], ["Ta", 0.5218, 0.4864, 0.7284], ["O", 0.8015, 0.3671, 0.7584], ["O", 0.309, 0.3241, 0.9183], ["O", 0.4905, 0.4884, 0.6125], ["O", 0.5474, 0.895, 0.8647], ["O", 0.3792, 0.1856, 0.6103], ["O", 0.1686, 0.0108, 0.9167], ["Ta", 0.1472, 0.4352, 0.776], ["Ga", 0.857, 0.9643, 0.9361], ["O", 0.8643, 0.2149, 0.9661], ["Ta", 0.1916, 0.1617, 0.9375], ["Ga", 0.56, 0.3132, 0.8397], ["Ta", 0.7639, 0.6348, 0.8777], ["O", 0.6708, 0.822, 0.6142], ["O", 0.4944, 0.5284, 0.9606], ["Ga", 0.8051, 0.5121, 0.6269], ["O", 0.4721, 0.3124, 0.7144], ["O", 0.9581, 0.2122, 0.7789], ["Ga", 0.0901, 0.738, 0.8428], ["O", 0.488, 0.1838, 0.6623], ["O", 0.8047, 0.6564, 0.9617], ["O", 0.2897, 0.6009, 0.7623], ["O", 0.5053, 0.4578, 0.7656], ["O", 0.5688, 0.0157, 0.9636], ["O", 0.2621, 0.0026, 0.705], ["O", 0.9771, 0.5342, 0.6149], ["Ta", 0.0114, 0.2111, 0.6822], ["O", 0.2231, 0.9205, 0.8372], ["O", 0.7779, 0.7973, 0.6579], ["Ta", 0.4931, 0.3096, 0.6371], ["Ga", 0.54, 0.7393, 0.8814], ["Ta", 0.3908, 0.716, 0.7304], ["Ga", 0.8164, 0.7688, 0.6921], ["Ta", 0.3003, 0.4615, 0.6411], ["O", 0.3994, 0.2001, 0.8616], ["Ta", 0.8082, 0.8018, 0.7525], ["O", 0.2762, 0.4599, 0.8091], ["O", 0.7282, 0.0524, 0.7461], ["O", 0.213, 0.2928, 0.7679], ["Ta", 0.2386, 0.096, 0.8403], ["O", 0.0096, 0.1496, 0.9167], ["O", 0.0018, 0.821, 0.7028], ["Ga", 0.553, 0.8584, 0.9408], ["O", 0.4164, 0.8763, 0.9201], ["O", 0.4678, 0.6169, 0.6529], ["O", 0.3575, 0.3374, 0.6558], ["O", 0.8188, 0.2847, 0.9116], ["Ga", 0.635, 0.6486, 0.6347], ["O", 0.2183, 0.8423, 0.6101], ["O", 0.9713, 0.7492, 0.8709], ["O", 0.3987, 0.5472, 0.718], ["Ga", 0.3665, 0.3641, 0.7913], ["O", 0.2718, 0.6119, 0.6161], ["O", 0.2521, 0.7373, 0.7153], ["O", 0.3087, 0.1522, 0.9637]]}, "definitions": "The barrier for holes is the channel's valence edge less the insulator's, and that for electrons is the insulator's conduction edge less the channel's. By our own rule, the glass's valence edge passes over one filled level for every 20 anions, which in oxides usually puts it 0.2 to 0.7 eV under the highest, and with nitrogen can put it further. Its conduction edge passes over up to as many empty levels that are spread over fewer than ten atoms.", "run_times": ["r²SCAN and HSE06 on the channel's crystal (4 atoms): 11 s on 16 vCPUs (Intel Xeon).", "melt, quench and vibrations of the glass with PET-MAD, 6 runs (108 atoms): 844 to 2,031 s each on 4 vCPUs (AMD EPYC, Intel Xeon).", "r²SCAN relaxation of the glass in the DFT code, 6 runs (108 atoms): 240 to 804 s each on 16 vCPUs (Intel Xeon).", "levels of the glass in the DFT code, once with HSE06 and twice with dielectric-dependent PBE0, 6 runs (108 atoms): 446 to 953 s each on 16 vCPUs (Intel Xeon).", "melt and quench of the insulator on the channel with PET-MAD, 10 runs (291 atoms): 740 to 1,385 s each on 16 vCPUs (AMD EPYC, Intel Xeon).", "r²SCAN relaxation of the stack in the DFT code, 10 runs (381 atoms): 376 to 1,028 s each on 16 vCPUs (AMD EPYC, Intel Xeon)."]}